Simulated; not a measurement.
{"formula": "SrGaAsO", "space_group": "P6_3mc", "property": "second-order optical susceptibility", "method": {"name": "r²SCAN perturbation theory to third order, for the electrons at low frequency with the ions held", "program": "The DFT code, with our own scripts for the figures over directions", "known_error": "In our tests on 17 crystals with gaps over 1.5 eV in r²SCAN, a main entry was typically 15% from the one measured with infrared light and at worst 3 times it, in NaNO₂, and small entries were far rougher."}, "notes": ["The response has local fields but no excitons, and keeps r²SCAN's own gap, which is about 1.8 eV on its k-mesh, though a mesh can miss the band edges.", "d is half of χ⁽²⁾, in Voigt's notation with x along a and z along c. Symmetry, and Kleinman's at low frequency, gives the entries that aren't listed, and all change sign in the inverted crystal.", "A powder's d is Kurtz and Perry's root mean square over orientations, which ignores phase matching. The largest d is a size, without its sign.", "Miller's ratio is the powder's d over the cube of the mean linear susceptibility.", "The remaining notes are on the crystal's structure and ground state.", "The gap in r²SCAN is typically 20 to 30% too narrow, by our tests."], "structure": {"cell": {"a": 4.024, "c": 11.828}, "sites": [["Sr", "2b", "1/3", "2/3", 0], ["Ga", "2a", 0, 0, 0.2206], ["As", "2b", "1/3", "2/3", 0.2951], ["O", "2a", 0, 0, 0.0636]], "relaxed_in": "r²SCAN", "starting_structure": "a calculated one from the Alexandria database"}, "values": {"powder_d_pm_per_V": 5.19, "largest_d_with_pump_and_harmonic_polarised_alike_pm_per_V": 6.69, "light_polarised_for_that_d": "at θ = 24° from z, at any φ", "d_pm_per_V": {"d33": -6.57, "d31": -3.69}, "refractive_indices_for_light_polarised": {"across c": 2.853, "along c": 2.183}, "miller_ratio_pm_per_V": 0.024}, "ground_state": {"method": "r²SCAN", "program": "dft", "energy_above_hull_meV_per_atom": 0, "magnetic_order": "none"}, "run_times": {"this_property": ["r²SCAN DFPT Raman tensors and χ⁽²⁾ with their ground state (8 atoms, 72 k-points, 1,350-point k-mesh for the density and further k-points of its own for the field's response): 6.5 min on 16 vCPUs (AMD EPYC)."]}}